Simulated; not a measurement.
{"formula": "Y4ScIr5", "space_group": "P4/mmm", "property": "electric field gradients and quadrupole couplings", "method": {"name": "r²SCAN", "program": "dft", "known_error": "These runs use's own PAW data, which differ from the ground state's."}, "notes": ["The gradients are for atoms at rest. Vzz is the tensor's principal value of largest size. A coupling is the size of eQVzz/h, for the isotope's tabulated quadrupole moment Q (Stone, IAEA, INDC(NDS)-0833, 2021). A site's number counts its element's sites in the structure's order.", "Spin–orbit coupling is left out, which can move the gradients at and beside Ir. In our tests it moved some heavy elements' by next to nothing, and Bi's in Bi₂Se₃ by over half."], "caution": "Some of these results are doubtful; see the notes after them.", "values": {"sites": {"Y1": {"Vzz_1e21_V_per_m2": -3.22, "asymmetry": 0.0}, "Y2": {"Vzz_1e21_V_per_m2": -3.56, "asymmetry": 0.0}, "Sc": {"Vzz_1e21_V_per_m2": -0.13, "asymmetry": 0.0, "isotope": "45Sc", "quadrupole_coupling_size_MHz": 0.676, "highest_NQR_line_MHz": 0.145}, "Ir1": {"Vzz_1e21_V_per_m2": 10.9, "asymmetry": 0.0, "Vzz_axis": "along c", "isotope": "191Ir", "quadrupole_coupling_size_MHz": 215, "highest_NQR_line_MHz": 107}, "Ir2": {"Vzz_1e21_V_per_m2": 1.32, "asymmetry": 0.0, "Vzz_axis": "along c (towards a neighbouring Ir)", "isotope": "191Ir", "quadrupole_coupling_size_MHz": 26.1, "highest_NQR_line_MHz": 13.0}, "Ir3": {"Vzz_1e21_V_per_m2": 10.2, "asymmetry": 0.0, "Vzz_axis": "along c", "isotope": "191Ir", "quadrupole_coupling_size_MHz": 202, "highest_NQR_line_MHz": 101}}}, "structure": {"cell": {"a": 3.324, "c": 17.401}, "sites": [["Y", "2g", 0, 0, 0.1937], ["Y", "2g", 0, 0, 0.3979], ["Sc", "1a", 0, 0, 0], ["Ir", "1d", 0.5, 0.5, 0.5], ["Ir", "2h", 0.5, 0.5, 0.0888], ["Ir", "2h", 0.5, 0.5, 0.2951]], "relaxed_in": "r²SCAN", "starting_structure": "a calculated one from the Alexandria database"}, "ground_state": {"method": "r²SCAN", "program": "dft", "energy_above_hull_meV_per_atom": 18, "magnetic_order": "none"}, "notes_on_the_results": {"notes": ["At Ir2, a coarser mesh of k-points changes the gradient by 13%.", "By Löwdin's projections in the DFT code, Ir1's d orbitals hold 8.14 electrons, and dxy + dx²−y² − (dxz + dyz)/2 − dz² is −0.05, with z along the axis of Vzz; Ir2's d orbitals hold 8.15 electrons, and dxy + dx²−y² − (dxz + dyz)/2 − dz² is −0.05, with z along the axis of Vzz; Ir3's d orbitals hold 8.14 electrons, and dxy + dx²−y² − (dxz + dyz)/2 − dz² is −0.05, with z along the axis of Vzz. These counts move charge from anions to cations, so they compare only between sites with like neighbours, and to about 0.03 electron. A positive imbalance makes Vzz more positive, but uneven p orbitals, which aren't counted, often outweigh it.", "The gradient at Ir1, Ir2 and Ir3 is less sure than the known error says.", "At Y1, Y2 and Sc, a coarser mesh of k-points may change the gradient by up to a quarter, or by 0.04 × 10²¹ V/m² where it is small."]}, "run_times": {"this_property": ["r²SCAN single point with electric field gradients (10 atoms, 2,028 k-points): 2.1 min on 4 vCPUs (Intel Xeon).", "r²SCAN single point with electric field gradients on a coarser k-mesh as a check (10 atoms, 968 k-points): 62 s on 4 vCPUs (Intel Xeon).", "r²SCAN single point (10 atoms, 484 k-points): 33 s on 4 vCPUs (AMD EPYC).", "Together these used 15 vCPU-minutes."]}}